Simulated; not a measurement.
{"formula": "La4PtBr5", "space_group": "P-1", "property": "refractive index and optical absorption", "method": {"name": "r²SCAN+rVV10 by independent particles, moved to HSE06's gap, without excitons, local fields, phonons or spin–orbit coupling", "program": "dft", "known_error": "We have no test on magnets, and in our tests on 54 other crystals with direct gaps over 1.2 eV, it missed the refractive index measured below the gap by 3% on average."}, "notes": ["The onsets share the error of HSE06's gap. We have no test on such magnets, and in our tests on 44 magnetic insulators of 3d metals HSE06 missed the measured gap by 0.7 eV on average.", "The remaining notes are on the crystal's structure and ground state.", "r²SCAN+rVV10 can choose the wrong magnetic order, or give one to a crystal that really has none."], "caution": "Some of these results are doubtful; see the notes after them.", "structure": {"cell": {"a": 8.181, "b": 8.666, "c": 10.091, "alpha": 115.07, "beta": 101.01, "gamma": 91.61}, "sites": [["La", "2i", 0.0723, 0.1772, 0.3541], ["La", "2i", 0.2407, 0.2246, 0.0033], ["La", "2i", 0.2607, 0.7786, 0.0033], ["La", "2i", 0.3955, 0.8232, 0.6461], ["Pt", "1a", 0, 0, 0], ["Pt", "1d", 0.5, 0, 0], ["Br", "1c", 0, 0.5, 0], ["Br", "1e", 0.5, 0.5, 0], ["Br", "2i", 0.1611, 0.547, 0.6658], ["Br", "2i", 0.1684, 0.1192, 0.6658], ["Br", "2i", 0.3304, 0.9002, 0.3419], ["Br", "2i", 0.3362, 0.4422, 0.3419]], "relaxed_in": "r²SCAN+rVV10", "starting_structure": "a calculated one from the Alexandria database"}, "values": {"refractive_index_at_long_wavelengths": 4.61, "electronic_permittivity": 21.2, "refractive_index_at_589_nm": 1.62, "refractive_index_at_589_nm_by_polarisation": {"at 6° from a": 1.59, "nearly perpendicular to the ab plane": 1.49, "at 8° from b": 1.82}, "birefringence_at_long_wavelengths": 3.273, "birefringence_at_589_nm": 0.33, "abbe_number": null, "onset_of_direct_absorption_at_1_per_μm_eV": 0.42, "onset_above_band_gap_eV": 0.03, "onset_of_direct_absorption_at_10_per_μm_eV": 0.49, "direct_absorption_at_589_nm_per_μm": 31, "efficiency_of_an_ideal_solar_cell_0.5_μm_thick_by_direct_absorption_percent": 9.5}, "ground_state": {"method": "r²SCAN+rVV10", "program": "dft", "energy_above_hull_meV_per_atom": 6, "magnetic_order": "antiferromagnetic"}, "notes_on_the_results": {"notes": ["Every transition is moved up by 0.22 eV, which makes the least direct gap 0.42 eV, as in HSE06. The band gap in HSE06 is 0.40 eV, and without phonons nothing is absorbed between the two.", "The transition across r²SCAN+rVV10's least direct gap is weak: its Kane energy 2|p|²/m is 0.25 eV, as a mean over polarisations. The first transition at that point whose mean Kane energy is 1 eV or more lies 1.13 eV higher. But absorption is strong just above that gap, so the transition across the least direct gap doesn't describe the edge.", "The polarisations' onsets lie close together: their spread, from where one reaches 1 per μm to where all do, is 0.08 eV.", "Up to 7 eV, the mean ε₂, smoothed by 0.1 eV, has peaks of 27 at 0.6 eV and 4.3 at 4.5 eV.", "Light of 589 nm lies above the direct gap, so the index there is the real part of a complex one, which we haven't tested and which can change fast with the wavelength. The mean index doesn't rise from 656 nm to 486, where it is 2.35 and 1.97, so it has no Abbe number.", "Sunlight (AM1.5G) offers 67.0 mA/cm² above the band gap of 0.40 eV, of which a film 500 nm thick on a mirror, with no reflection at its front, absorbs 66.8. With only the radiative loss of a perfect absorber with that gap, a film's efficiency would be 9.5%. That is as uncertain as the absorption near the edge.", "The shift exceeds the gap that it corrects, so the strength of the absorption near the edge is uncertain. Where that absorption is strong, the index is uncertain too, even at long wavelengths. In a magnet one shift for all transitions is crude, and those within an ion's own shell, which colour many such crystals, are missing. If p, d or f levels of Pt form a band edge, spin–orbit coupling mixes them, which can brighten a weak or forbidden transition, though not one that parity forbids. r²SCAN+rVV10 misplaces the f levels of La, so the transitions from or to them are unreliable.", "The remaining notes are on the crystal's structure and ground state.", "The crystal's relaxation began in space group C2/m with 10 atoms in the primitive cell, and didn't keep that symmetry.", "The pattern of the opposed spins is in doubt, since the order that was lowest in rougher runs seems to lack a change of structure by which the ground state gained.", "The ground state's band edges weren't searched for again with spin–orbit coupling, so its gap with that may be too wide.", "In r²SCAN+rVV10, a gap as narrow as this crystal's is often half the real one, or less."]}, "run_times": {"this_property": ["HSE06 single point with band energies, 7 runs (40 atoms, 4 k-points, spin-polarised): from 3.4 min (bands at 8 k-points) to 7.8 min (bands at 16 k-points) on 32 vCPUs (Intel Xeon), summing to 43 min.", "PBEsol+U single point (40 atoms, 4 k-points, spin-polarised): 95 s on 4 vCPUs (Intel Xeon).", "HSE06 single point (40 atoms, 4 k-points, spin-polarised): 82 s on 32 vCPUs (Intel Xeon).", "r²SCAN+rVV10 single point with independent-particle optics (40 atoms, 100 k-points, 624 bands, k·p interpolation between the k-points, spin-polarised): 15 min on 32 vCPUs (Intel Xeon).", "r²SCAN+rVV10 single point with independent-particle optics (40 atoms, 100 k-points, 1 k-point for the optics, 264 empty bands, spin-polarised): 17 min on 32 vCPUs (Intel Xeon).", "Together these used 41 vCPU-hours."]}}